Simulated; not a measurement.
{"material": "amorphous SiTiO₄ on InGaP₂", "family": "amorphous insulators on silicon, germanium and other cubic channels", "design": {"channel": "InGaP2", "host": "Si", "guest": "Ti", "share": 0.5, "nitrogen": 0}, "what": "one periodic stack of amorphous SiTiO₄ and InGaP₂(001), with two interfaces", "formula": "Ga24In24Ti23O104P40Si23", "method": "A stack is periodic, with two abrupt interfaces on InGaP₂(001), and has no native oxide, interlayer, hydrogen or fixed charge. Both of the channel's faces end in Ga and In. The insulator has just enough extra anions to take the electrons of the faces' cut bonds. The channel is an unstrained, ordered cell of eight atoms, and not a random alloy. The insulator was melted and quenched between the faces by the learned potential PET-MAD, with every mass set to 25 u, under restraints that keep the channel whole, its back bonds free of anions, the anions apart and the film unpolarised. Then r²SCAN relaxed it for up to about eight steps at one k-point, with the channel's inner planes held, and lined up the two sides by the potentials at their atoms. The insulator's edges are medians over 6 cells of the glass alone, which PET-MAD quenched and r²SCAN relaxed. They are from PBE0 with 1/ε∞ of exact exchange, in one snapshot of PET-MAD's zero-point and 300 K vibrations. The channel's edges are HSE06's at r²SCAN's lattice, with the valence edge raised as spin–orbit coupling raises r²SCAN's. The code is our DFT code, but for the channel's lattice and spin–orbit shift and the glass's ε∞, which are VASP's.", "check_against_measurements": {"summary": "This method failed its check, against internal photoemission from one group on 12 channels and photoemission from seven groups on silicon. Between channels, a change in the insulator's conduction edge over the channel's valence edge was 0.68 eV off (root mean square), where 0.5 was allowed and predicting no change gives 0.70. A change of insulator was 0.69 eV off for electrons, against 0.64, and 0.87 for holes, against 0.92. Without silica, both were about twice as far off as predicting no change. Against internal photoemission, the conduction edges of insulators other than silica lay 0.5 eV too low on silicon, on average, and 0.5 eV too high on germanium. Barriers for holes were 0.7 eV too high on average, and Al₂O₃'s and HfO₂'s on silicon 0.9 to 2.3 eV too high. Nine of the alloy channels weren't compared, SiGe among them. The channel's gap, which the barrier for electrons subtracts, is unchecked, as are the density, the permittivity and the bonds.", "properties": {}}, "caveats": ["The potential feels no long-range field, and it sets where the ions near the interface end up, and so the interface's dipole. Melting eight pairs again in r²SCAN moved their mean barriers by up to 0.7 eV, and the standard errors leave that out.", "A stack has a gap if r²SCAN gives it over 0.3 eV at its one k-point. The others are averaged in, and the mean is unsound if they are the majority.", "By our own rule, a cell is partly crystallised if its cations' strongest Bragg peak is over half a perfect crystal's. Glassy ones have 0.15 to 0.4 of it, and some lie between.", "The hybrid's gaps of these glasses can miss those of real films by about 2 eV either way. Silica's is 9.9 eV against a measured 8.9 (Afanas'ev and Stesmans, 2000)."], "this_stack": {"electron_barrier_ev": 1.815, "hole_barrier_ev": 3.024, "r2scan_gap_at_one_k_point_ev": 1.165}, "mean_of_all_stacks": {"electron_barrier_ev": 1.81, "hole_barrier_ev": 3.028, "percent_with_a_gap": 100.0}, "partly_crystallised": false, "strongest_bragg_peak_of_the_cations": 0.189, "mean_atom_of_the_channel_faces": {"bonds_to_insulator_anions": 2.188, "bonds_to_insulator_cations": 0.25, "bonds_along_the_face": 0.0, "share_with_under_four_bonds": 0.062}, "largest_force_left_ev_angstrom": 0.035, "quench_ps": 13.8, "structure_from_learned_potential": {"lattice_angstrom": [[11.355, 0.0, 0.0], [0.0, 11.355, 0.0], [0.0, 0.0, 32.497]], "sites_fractional": [["Ga", 0.996, 0.9783, 0.4434], ["In", 0.2855, 0.2658, 0.4337], ["Ga", 0.0082, 0.5063, 0.4352], ["In", 0.2676, 0.7445, 0.4389], ["Ga", 0.5149, 0.0086, 0.4359], ["In", 0.74, 0.2397, 0.4413], ["Ga", 0.5486, 0.4948, 0.4447], ["In", 0.7697, 0.7593, 0.4402], ["P", 0.1206, 0.3701, 0.396], ["P", 0.3923, 0.1202, 0.3892], ["P", 0.1222, 0.8709, 0.3974], ["P", 0.3976, 0.6164, 0.3949], ["P", 0.6305, 0.3727, 0.391], ["P", 0.8884, 0.1171, 0.3987], ["P", 0.6243, 0.8735, 0.3932], ["P", 0.8928, 0.6306, 0.3921], ["Ga", 0.9999, 0.2439, 0.3524], ["In", 0.2478, 0.998, 0.3497], ["Ga", 0.0054, 0.7534, 0.3496], ["In", 0.2528, 0.5044, 0.3507], ["Ga", 0.5059, 0.2536, 0.3487], ["In", 0.7542, 0.0037, 0.3501], ["Ga", 0.5003, 0.7501, 0.3509], ["In", 0.7569, 0.5052, 0.3488], ["P", 0.1144, 0.125, 0.3057], ["P", 0.3856, 0.375, 0.3057], ["P", 0.1144, 0.625, 0.3057], ["P", 0.3856, 0.875, 0.3057], ["P", 0.6144, 0.125, 0.3057], ["P", 0.8856, 0.375, 0.3057], ["P", 0.6144, 0.625, 0.3057], ["P", 0.8856, 0.875, 0.3057], ["Ga", 0.0, 0.0, 0.2621], ["In", 0.25, 0.25, 0.2621], ["Ga", 0.0, 0.5, 0.2621], ["In", 0.25, 0.75, 0.2621], ["Ga", 0.5, 0.0, 0.2621], ["In", 0.75, 0.25, 0.2621], ["Ga", 0.5, 0.5, 0.2621], ["In", 0.75, 0.75, 0.2621], ["P", 0.1144, 0.375, 0.2184], ["P", 0.3856, 0.125, 0.2184], ["P", 0.1144, 0.875, 0.2184], ["P", 0.3856, 0.625, 0.2184], ["P", 0.6144, 0.375, 0.2184], ["P", 0.8856, 0.125, 0.2184], ["P", 0.6144, 0.875, 0.2184], ["P", 0.8856, 0.625, 0.2184], ["Ga", 0.0, 0.25, 0.1747], ["In", 0.25, 0.0, 0.1747], ["Ga", 0.0, 0.75, 0.1747], ["In", 0.25, 0.5, 0.1747], ["Ga", 0.5, 0.25, 0.1747], ["In", 0.75, 0.0, 0.1747], ["Ga", 0.5, 0.75, 0.1747], ["In", 0.75, 0.5, 0.1747], ["P", 0.1144, 0.125, 0.131], ["P", 0.3856, 0.375, 0.131], ["P", 0.1144, 0.625, 0.131], ["P", 0.3856, 0.875, 0.131], ["P", 0.6144, 0.125, 0.131], ["P", 0.8856, 0.375, 0.131], ["P", 0.6144, 0.625, 0.131], ["P", 0.8856, 0.875, 0.131], ["Ga", 0.9918, 0.0079, 0.0895], ["In", 0.2478, 0.2516, 0.0871], ["Ga", 0.0059, 0.4971, 0.0878], ["In", 0.2469, 0.7512, 0.0863], ["Ga", 0.4917, 0.0075, 0.0897], ["In", 0.7506, 0.2488, 0.087], ["Ga", 0.5036, 0.5003, 0.0899], ["In", 0.7442, 0.7535, 0.086], ["P", 0.122, 0.3769, 0.0406], ["P", 0.3788, 0.1249, 0.0414], ["P", 0.1031, 0.888, 0.0473], ["P", 0.3847, 0.6125, 0.0481], ["P", 0.6155, 0.3807, 0.0445], ["P", 0.8805, 0.1194, 0.0422], ["P", 0.6028, 0.8903, 0.0476], ["P", 0.8824, 0.6136, 0.0466], ["Ga", 0.9985, 0.2473, 0.0021], ["In", 0.2342, 0.0031, 0.999], ["Ga", 0.9837, 0.7571, 0.0099], ["In", 0.2811, 0.4744, 0.997], ["Ga", 0.5092, 0.2469, 0.0037], ["In", 0.7136, 0.0263, 0.9995], ["Ga", 0.4844, 0.7571, 0.0108], ["In", 0.789, 0.4545, 0.0032], ["O", 0.3531, 0.1677, 0.4845], ["O", 0.6171, 0.1606, 0.9779], ["O", 1.0, 0.4338, 0.8627], ["Si", 0.1456, 0.0386, 0.6551], ["Ti", 0.878, 0.2601, 0.7363], ["O", 0.4862, 0.9645, 0.8957], ["Ti", 0.2101, 0.743, 0.8699], ["O", 0.4082, 0.9627, 0.7448], ["O", 0.8177, 0.465, 0.5466], ["O", 0.2806, 0.3419, 0.6026], ["Si", 0.7303, 0.7731, 0.9623], ["Ti", 0.9919, 0.4111, 0.6715], ["Ti", 0.0051, 0.5737, 0.8287], ["O", 0.6333, 0.8651, 0.6114], ["O", 0.6081, 0.1864, 0.5432], ["O", 0.7868, 0.3732, 0.7593], ["Si", 0.1333, 0.1834, 0.9222], ["O", 0.5796, 0.3251, 0.6778], ["O", 0.9786, 0.2487, 0.7939], ["O", 0.8961, 0.3419, 0.9749], ["Ti", 0.3965, 0.0984, 0.8835], ["O", 0.1623, 0.4565, 0.78], ["O", 0.718, 0.6528, 0.7605], ["O", 0.0181, 0.0953, 0.565], ["O", 0.5417, 0.3827, 0.8282], ["O", 0.8946, 0.9554, 0.62], ["O", 0.256, 0.9906, 0.5374], ["O", 0.4041, 0.1559, 0.8319], ["O", 0.3798, 0.4602, 0.6848], ["O", 0.0312, 0.3087, 0.7225], ["O", 0.3422, 0.4075, 0.8905], ["O", 0.8411, 0.8233, 0.9896], ["O", 0.1496, 0.9013, 0.6394], ["O", 0.2491, 0.1028, 0.9105], ["O", 0.7096, 0.885, 0.7677], ["O", 0.9479, 0.8553, 0.7927], ["Ti", 0.1694, 0.6178, 0.5155], ["O", 0.3467, 0.8127, 0.684], ["Si", 0.2573, 0.5286, 0.6729], ["O", 0.62, 0.7063, 0.9836], ["O", 0.5494, 0.786, 0.7214], ["O", 0.1549, 0.3264, 0.9248], ["O", 0.9348, 0.5265, 0.702], ["O", 0.8439, 0.0535, 0.8097], ["O", 0.5813, 0.1412, 0.461], ["O", 0.1185, 0.6964, 0.9864], ["O", 0.8149, 0.2626, 0.8563], ["Ti", 0.3621, 0.877, 0.539], ["O", 0.6227, 0.1729, 0.7971], ["Si", 0.8256, 0.3896, 0.5891], ["O", 0.4901, 0.5939, 0.8573], ["O", 0.1627, 0.3022, 0.8382], ["O", 0.4477, 0.3049, 0.7445], ["Ti", 0.9111, 0.7619, 0.5216], ["Si", 0.6244, 0.9743, 0.6442], ["O", 0.2308, 0.4897, 0.5407], ["Si", 0.4545, 0.8829, 0.7062], ["O", 0.708, 0.538, 0.8592], ["O", 0.214, 0.1252, 0.6238], ["O", 0.0819, 0.0701, 0.4791], ["Ti", 0.2617, 0.0303, 0.749], ["Si", 0.3204, 0.2185, 0.6235], ["O", 0.4147, 0.3562, 0.97], ["Si", 0.7576, 0.1707, 0.5413], ["O", 0.4385, 0.3725, 0.4567], ["Si", 0.4438, 0.3546, 0.9196], ["Ti", 0.1406, 0.1066, 0.5285], ["O", 0.814, 0.25, 0.5775], ["O", 0.8253, 0.3134, 0.6822], ["O", 0.189, 0.2607, 0.5334], ["Ti", 0.7661, 0.6807, 0.8734], ["O", 0.0299, 0.6592, 0.5357], ["Si", 0.4424, 0.6834, 0.8226], ["Ti", 0.8516, 0.9514, 0.7624], ["O", 0.8143, 0.6363, 0.4907], ["O", 0.8561, 0.102, 0.7309], ["O", 0.1332, 0.59, 0.4616], ["O", 0.5615, 0.6563, 0.4613], ["O", 0.6713, 0.4413, 0.4818], ["Si", 0.5769, 0.4819, 0.8619], ["O", 0.5165, 0.7622, 0.5352], ["O", 0.2134, 0.7986, 0.9218], ["Ti", 0.1851, 0.4127, 0.8765], ["Si", 0.0837, 0.8408, 0.8013], ["O", 0.2271, 0.1816, 0.7664], ["O", 0.5077, 0.9808, 0.5514], ["O", 0.4135, 0.1614, 0.5917], ["Ti", 0.6508, 0.853, 0.556], ["O", 0.3054, 0.6024, 0.9538], ["O", 0.6671, 0.8512, 0.4895], ["O", 0.1683, 0.5831, 0.8654], ["Si", 0.7994, 0.4928, 0.4975], ["O", 0.6777, 0.9026, 0.9439], ["O", 0.2708, 0.7477, 0.5066], ["Ti", 0.223, 0.5958, 0.7671], ["O", 0.2571, 0.6272, 0.6366], ["Si", 0.5321, 0.1037, 0.576], ["O", 0.7035, 0.5077, 0.6963], ["Si", 0.6266, 0.9318, 0.8955], ["Ti", 0.2664, 0.7887, 0.6377], ["Ti", 0.4769, 0.2528, 0.4948], ["O", 0.9162, 0.6804, 0.8569], ["O", 0.7266, 0.9904, 0.6766], ["O", 0.3703, 0.237, 0.6695], ["O", 0.3514, 0.77, 0.8465], ["O", 0.7142, 0.417, 0.6196], ["Ti", 0.971, 0.2755, 0.8516], ["O", 0.5031, 0.9668, 0.67], ["O", 0.2222, 0.0359, 0.6975], ["Si", 0.5441, 0.778, 0.4855], ["O", 0.4425, 0.8753, 0.4693], ["Si", 0.2789, 0.3593, 0.5526], ["O", 0.2265, 0.6095, 0.7135], ["O", 0.1182, 0.6976, 0.7954], ["O", 0.6903, 0.0483, 0.8796], ["O", 0.1046, 0.1429, 0.971], ["Si", 0.7036, 0.3906, 0.6684], ["O", 0.4653, 0.2152, 0.911], ["O", 0.8055, 0.2084, 0.4979], ["O", 0.916, 0.8503, 0.4692], ["O", 0.1151, 0.8558, 0.8499], ["O", 0.9217, 0.8935, 0.7131], ["O", 0.9773, 0.8843, 0.548], ["O", 0.7831, 0.6801, 0.9294], ["O", 0.7815, 0.7691, 0.5566], ["O", 0.67, 0.8126, 0.8723], ["Si", 0.633, 0.7662, 0.7613], ["O", 0.3409, 0.8239, 0.5898], ["O", 0.7886, 0.0303, 0.5529], ["O", 0.3683, 0.611, 0.7883], ["O", 0.9219, 0.5437, 0.7869], ["Si", 0.2421, 0.7262, 0.9634], ["O", 0.1685, 0.9237, 0.7746], ["O", 0.6179, 0.0901, 0.6149], ["Si", 0.9211, 0.9925, 0.5737], ["Ti", 0.1224, 0.2971, 0.7738], ["O", 0.5469, 0.7545, 0.8012], ["O", 0.4135, 0.3416, 0.5371], ["Ti", 0.8052, 0.5279, 0.7399], ["O", 0.9424, 0.4142, 0.6168], ["O", 0.3338, 0.8204, 0.9883], ["Ti", 0.4935, 0.2578, 0.7971], ["O", 0.9037, 0.433, 0.4695], ["O", 0.5627, 0.4273, 0.9086], ["O", 0.1488, 0.4393, 0.6665], ["Ti", 0.7385, 0.1343, 0.8352], ["Si", 0.446, 0.3349, 0.6951], ["O", 0.021, 0.0946, 0.6666], ["Ti", 0.8884, 0.0001, 0.6755], ["O", 0.0231, 0.1678, 0.8912]]}, "structure_after_r2scan": {"lattice_angstrom": [[11.355, 0.0, 0.0], [0.0, 11.355, 0.0], [0.0, 0.0, 32.497]], "sites_fractional": [["Ga", 0.9892, 0.977, 0.4411], ["In", 0.2772, 0.2673, 0.4331], ["Ga", 0.0006, 0.5098, 0.4345], ["In", 0.2693, 0.753, 0.4387], ["Ga", 0.5079, 0.013, 0.4332], ["In", 0.7353, 0.2394, 0.4395], ["Ga", 0.5416, 0.4994, 0.4419], ["In", 0.7567, 0.7597, 0.4391], ["P", 0.1136, 0.3714, 0.3957], ["P", 0.3854, 0.1247, 0.3877], ["P", 0.12, 0.8701, 0.3966], ["P", 0.3945, 0.6189, 0.395], ["P", 0.6281, 0.3739, 0.3898], ["P", 0.8856, 0.1188, 0.3977], ["P", 0.6194, 0.877, 0.3914], ["P", 0.8876, 0.6344, 0.3916], ["Ga", 0.9982, 0.2439, 0.3517], ["In", 0.2457, 0.9965, 0.3492], ["Ga", 0.0044, 0.7525, 0.3494], ["In", 0.251, 0.5027, 0.3513], ["Ga", 0.5049, 0.2537, 0.3483], ["In", 0.7539, 0.004, 0.3495], ["Ga", 0.4991, 0.7494, 0.3504], ["In", 0.7568, 0.5049, 0.3486], ["P", 0.1144, 0.125, 0.3057], ["P", 0.3856, 0.375, 0.3057], ["P", 0.1144, 0.625, 0.3057], ["P", 0.3856, 0.875, 0.3057], ["P", 0.6144, 0.125, 0.3057], ["P", 0.8856, 0.375, 0.3057], ["P", 0.6144, 0.625, 0.3057], ["P", 0.8856, 0.875, 0.3057], ["Ga", 0.0, 0.0, 0.2621], ["In", 0.25, 0.25, 0.2621], ["Ga", 0.0, 0.5, 0.2621], ["In", 0.25, 0.75, 0.2621], ["Ga", 0.5, 0.0, 0.2621], ["In", 0.75, 0.25, 0.2621], ["Ga", 0.5, 0.5, 0.2621], ["In", 0.75, 0.75, 0.2621], ["P", 0.1144, 0.375, 0.2184], ["P", 0.3856, 0.125, 0.2184], ["P", 0.1144, 0.875, 0.2184], ["P", 0.3856, 0.625, 0.2184], ["P", 0.6144, 0.375, 0.2184], ["P", 0.8856, 0.125, 0.2184], ["P", 0.6144, 0.875, 0.2184], ["P", 0.8856, 0.625, 0.2184], ["Ga", 0.0, 0.25, 0.1747], ["In", 0.25, 0.0, 0.1747], ["Ga", 0.0, 0.75, 0.1747], ["In", 0.25, 0.5, 0.1747], ["Ga", 0.5, 0.25, 0.1747], ["In", 0.75, 0.0, 0.1747], ["Ga", 0.5, 0.75, 0.1747], ["In", 0.75, 0.5, 0.1747], ["P", 0.1144, 0.125, 0.131], ["P", 0.3856, 0.375, 0.131], ["P", 0.1144, 0.625, 0.131], ["P", 0.3856, 0.875, 0.131], ["P", 0.6144, 0.125, 0.131], ["P", 0.8856, 0.375, 0.131], ["P", 0.6144, 0.625, 0.131], ["P", 0.8856, 0.875, 0.131], ["Ga", 0.9913, 0.0078, 0.0893], ["In", 0.247, 0.2523, 0.0868], ["Ga", 0.0046, 0.4981, 0.087], ["In", 0.2458, 0.7515, 0.0865], ["Ga", 0.4914, 0.0077, 0.0891], ["In", 0.75, 0.2491, 0.0866], ["Ga", 0.5028, 0.5005, 0.0894], ["In", 0.7442, 0.7527, 0.0857], ["P", 0.1195, 0.3758, 0.0395], ["P", 0.3773, 0.1251, 0.0404], ["P", 0.0986, 0.8847, 0.0465], ["P", 0.3819, 0.6121, 0.047], ["P", 0.6141, 0.3806, 0.0432], ["P", 0.8788, 0.1178, 0.0413], ["P", 0.5999, 0.8877, 0.0465], ["P", 0.882, 0.615, 0.0439], ["Ga", 0.9963, 0.2456, 0.0005], ["In", 0.23, 0.0024, 0.9996], ["Ga", 0.9758, 0.7629, 0.0057], ["In", 0.2799, 0.4724, 0.9959], ["Ga", 0.5089, 0.2461, 0.0016], ["In", 0.711, 0.025, 0.9984], ["Ga", 0.4777, 0.7577, 0.009], ["In", 0.7886, 0.4515, 0.0018], ["O", 0.3513, 0.1668, 0.4821], ["O", 0.6144, 0.158, 0.9752], ["O", 0.9873, 0.439, 0.8631], ["Si", 0.1392, 0.0347, 0.6546], ["Ti", 0.8691, 0.2639, 0.7366], ["O", 0.4729, 0.9668, 0.8934], ["Ti", 0.2115, 0.7441, 0.8636], ["O", 0.4032, 0.956, 0.7436], ["O", 0.8071, 0.4673, 0.5455], ["O", 0.2626, 0.3415, 0.5985], ["Si", 0.719, 0.7761, 0.9587], ["Ti", 0.9824, 0.4082, 0.6693], ["Ti", 0.993, 0.5769, 0.8289], ["O", 0.6267, 0.8795, 0.6097], ["O", 0.5922, 0.1895, 0.5398], ["O", 0.7799, 0.3803, 0.7577], ["Si", 0.1251, 0.1871, 0.9198], ["O", 0.5691, 0.3308, 0.676], ["O", 0.969, 0.2553, 0.7927], ["O", 0.8933, 0.3382, 0.9728], ["Ti", 0.3894, 0.1029, 0.8801], ["O", 0.1783, 0.4454, 0.7691], ["O", 0.733, 0.6701, 0.7549], ["O", 0.0008, 0.1045, 0.5617], ["O", 0.5315, 0.3825, 0.8242], ["O", 0.8843, 0.9646, 0.6182], ["O", 0.2413, 0.9899, 0.535], ["O", 0.3991, 0.1551, 0.8275], ["O", 0.3667, 0.4606, 0.6828], ["O", 0.0206, 0.3083, 0.7206], ["O", 0.333, 0.406, 0.8885], ["O", 0.8305, 0.8258, 0.9859], ["O", 0.1409, 0.8975, 0.6391], ["O", 0.2419, 0.1125, 0.9053], ["O", 0.6959, 0.8974, 0.7669], ["O", 0.9403, 0.8572, 0.7888], ["Ti", 0.1593, 0.6219, 0.5133], ["O", 0.3448, 0.8068, 0.682], ["Si", 0.2448, 0.5274, 0.6691], ["O", 0.6081, 0.7086, 0.979], ["O", 0.5527, 0.7897, 0.7168], ["O", 0.1446, 0.3301, 0.9232], ["O", 0.9291, 0.5298, 0.6977], ["O", 0.8387, 0.0587, 0.8093], ["O", 0.5764, 0.1447, 0.4573], ["O", 0.1005, 0.7226, 0.9733], ["O", 0.8026, 0.2686, 0.8542], ["Ti", 0.3503, 0.8786, 0.5384], ["O", 0.6204, 0.1759, 0.792], ["Si", 0.8132, 0.3919, 0.5879], ["O", 0.466, 0.5907, 0.8504], ["O", 0.1535, 0.3153, 0.8349], ["O", 0.4349, 0.2984, 0.7408], ["Ti", 0.901, 0.7667, 0.5193], ["Si", 0.6109, 0.989, 0.6419], ["O", 0.217, 0.4906, 0.5371], ["Si", 0.4502, 0.8816, 0.7037], ["O", 0.689, 0.5473, 0.8532], ["O", 0.1991, 0.1238, 0.6218], ["O", 0.0743, 0.0709, 0.4763], ["Ti", 0.257, 0.0246, 0.7471], ["Si", 0.3039, 0.2192, 0.6197], ["O", 0.4125, 0.3557, 0.9674], ["Si", 0.7417, 0.1747, 0.5397], ["O", 0.4321, 0.3736, 0.4527], ["Si", 0.4377, 0.3558, 0.917], ["Ti", 0.1269, 0.1072, 0.5262], ["O", 0.7935, 0.2531, 0.5768], ["O", 0.8143, 0.3147, 0.6811], ["O", 0.1791, 0.2611, 0.5277], ["Ti", 0.7488, 0.6878, 0.8694], ["O", 0.0204, 0.6662, 0.5335], ["Si", 0.4335, 0.6817, 0.8139], ["Ti", 0.8414, 0.9569, 0.761], ["O", 0.8065, 0.6401, 0.4896], ["O", 0.8498, 0.1043, 0.7303], ["O", 0.1261, 0.595, 0.4596], ["O", 0.5637, 0.6657, 0.4588], ["O", 0.6614, 0.4485, 0.4802], ["Si", 0.5606, 0.4856, 0.8572], ["O", 0.5052, 0.7676, 0.533], ["O", 0.2369, 0.7974, 0.9142], ["Ti", 0.1764, 0.4179, 0.8755], ["Si", 0.0753, 0.8363, 0.7973], ["O", 0.2135, 0.1733, 0.7654], ["O", 0.4928, 0.9843, 0.5485], ["O", 0.3907, 0.1624, 0.5855], ["Ti", 0.6415, 0.8603, 0.5544], ["O", 0.2871, 0.5993, 0.9521], ["O", 0.6558, 0.8631, 0.4885], ["O", 0.1599, 0.5848, 0.8603], ["Si", 0.7897, 0.4966, 0.4964], ["O", 0.6667, 0.9057, 0.9407], ["O", 0.2634, 0.7502, 0.5058], ["Ti", 0.2126, 0.5952, 0.7608], ["O", 0.2502, 0.6226, 0.6317], ["Si", 0.5131, 0.1085, 0.5723], ["O", 0.6964, 0.5111, 0.6962], ["Si", 0.6133, 0.9361, 0.8934], ["Ti", 0.2584, 0.7846, 0.6367], ["Ti", 0.4706, 0.2576, 0.492], ["O", 0.8982, 0.6875, 0.8512], ["O", 0.7133, 0.0191, 0.6731], ["O", 0.362, 0.2388, 0.6644], ["O", 0.3433, 0.7754, 0.8345], ["O", 0.7057, 0.4251, 0.6193], ["Ti", 0.9586, 0.2816, 0.8502], ["O", 0.4916, 0.9715, 0.6682], ["O", 0.2252, 0.0347, 0.6949], ["Si", 0.5361, 0.7849, 0.484], ["O", 0.4314, 0.8758, 0.4655], ["Si", 0.2656, 0.3601, 0.5486], ["O", 0.2061, 0.6152, 0.7073], ["O", 0.108, 0.6933, 0.7918], ["O", 0.6765, 0.0523, 0.8767], ["O", 0.0997, 0.1424, 0.968], ["Si", 0.6946, 0.3945, 0.6679], ["O", 0.4641, 0.2183, 0.9067], ["O", 0.7948, 0.2119, 0.4971], ["O", 0.9064, 0.8513, 0.4667], ["O", 0.109, 0.854, 0.8456], ["O", 0.8952, 0.8937, 0.71], ["O", 0.9634, 0.892, 0.5457], ["O", 0.7708, 0.6854, 0.9247], ["O", 0.7691, 0.7746, 0.5542], ["O", 0.6527, 0.8184, 0.8684], ["Si", 0.6344, 0.7717, 0.7573], ["O", 0.3322, 0.8271, 0.5897], ["O", 0.772, 0.0339, 0.5514], ["O", 0.3623, 0.6158, 0.7774], ["O", 0.9291, 0.536, 0.7838], ["Si", 0.236, 0.7302, 0.9584], ["O", 0.1604, 0.9142, 0.7687], ["O", 0.5946, 0.1027, 0.6123], ["Si", 0.9071, 0.9997, 0.5715], ["Ti", 0.117, 0.2956, 0.7721], ["O", 0.5497, 0.7408, 0.7959], ["O", 0.4005, 0.3468, 0.5332], ["Ti", 0.806, 0.534, 0.7372], ["O", 0.9329, 0.4098, 0.6147], ["O", 0.326, 0.8183, 0.9863], ["Ti", 0.4877, 0.2561, 0.7932], ["O", 0.8939, 0.4368, 0.4682], ["O", 0.5515, 0.4346, 0.9043], ["O", 0.1394, 0.4343, 0.6631], ["Ti", 0.7292, 0.1385, 0.8331], ["Si", 0.4341, 0.3349, 0.6919], ["O", 0.0164, 0.0905, 0.6684], ["Ti", 0.875, 0.0073, 0.6738], ["O", 0.0153, 0.1721, 0.8882]]}, "definitions": "The barrier for holes is the channel's valence edge less the insulator's, and that for electrons is the insulator's conduction edge less the channel's. By our own rule, the glass's valence edge passes over one filled level for every 20 anions, which in oxides usually puts it 0.2 to 0.7 eV under the highest, and with nitrogen can put it further. Its conduction edge passes over up to as many empty levels that are spread over fewer than ten atoms.", "run_times": ["r²SCAN and HSE06 on the channel's crystal in our DFT code (8 atoms): 85 s on 16 vCPUs (Intel Xeon).", "melt, quench and vibrations of the glass with PET-MAD, 6 runs (108 atoms): 1,523 to 1,794 s each on 4 vCPUs (AMD EPYC).", "r²SCAN relaxation of the glass in our DFT code, 6 runs (108 atoms): 120 to 545 s each on 16 vCPUs (AMD EPYC, Intel Xeon).", "levels of the glass in our DFT code, once with HSE06 and twice with dielectric-dependent PBE0, 6 runs (108 atoms): 301 to 599 s each on 16 vCPUs (AMD EPYC, Intel Xeon).", "melt and quench of the insulator on the channel with PET-MAD, 10 runs (238 atoms): 766 to 1,601 s each on 16 vCPUs (AMD EPYC, Intel Xeon).", "r²SCAN relaxation of the stack in our DFT code, 10 runs (238 atoms): 201 to 669 s each on 16 vCPUs (AMD EPYC, Intel Xeon)."]}